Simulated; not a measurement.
{"formula": "LaPdSn2", "space_group": "P2_1/m", "property": "Mössbauer parameters", "of": {"nucleus": "119Sn"}, "method": {"name": "r²SCAN", "program": "dft", "known_error": "In our tests its isomer shifts missed 27 measured ones by 0.12 mm/s on average, and its splittings were typically a quarter off, and too large for tin(II)."}, "notes": ["The parameters are for atoms at rest. Velocities are for the γ ray of 23.87 keV. The splitting has the sign of eQVzz, for the excited level's tabulated quadrupole moment Q of −132 mb (Stone, IAEA, INDC(NDS)-0833, 2021). A site's number counts its element's sites in the structure's order.", "The isomer shift is against CaSnO₃ or SnO₂, from the density at the nucleus by a straight line that is fitted to the measured shifts of 27 sites. How well it ranks similar crystals hasn't been tested.", "Spin–orbit coupling is left out, which can move the gradients at and beside Sn. In our tests it moved some heavy elements' by next to nothing, and Bi's in Bi₂Se₃ by over half."], "structure": {"cell": {"a": 4.605, "b": 4.603, "c": 9.803, "beta": 102.52}, "sites": [["La", "2e", 0.1327, 0.25, 0.2201], ["Pd", "2e", 0.3311, 0.25, 0.6478], ["Sn", "2e", 0.3866, 0.25, 0.9186], ["Sn", "2e", 0.7587, 0.25, 0.4992]], "relaxed_in": "r²SCAN", "starting_structure": "a calculated one from the Alexandria database"}, "values": {"sites": {"Sn1": {"isomer_shift_mm_per_s": 1.92, "quadrupole_splitting_mm_per_s": 1.15, "Vzz_1e21_V_per_m2": -13.6, "asymmetry": 0.4, "Vzz_axis": "at 33° to its shortest bond (to Pd)"}, "Sn2": {"isomer_shift_mm_per_s": 1.79, "quadrupole_splitting_mm_per_s": 1.29, "Vzz_1e21_V_per_m2": -15.5, "asymmetry": 0.08, "Vzz_axis": "at 58° to its shortest bond (to Pd)"}}, "mean_isomer_shift_mm_per_s": 1.86}, "ground_state": {"method": "r²SCAN", "program": "dft", "energy_above_hull_meV_per_atom": 0, "magnetic_order": "none"}, "notes_on_the_results": {"notes": ["By Löwdin's projections, Sn1's valence shell holds 1.37 s and 2.88 p electrons, of which the p orbital along the axis of Vzz holds 1.09 electrons, and the two across it 0.90 each on average; Sn2's valence shell holds 1.38 s and 2.79 p electrons, of which the p orbital along the axis of Vzz holds 1.08 electrons, and the two across it 0.85 each on average. These counts move charge from anions to cations, so they compare only between sites with like neighbours, and to about 0.03 electron. In our tests such counts followed large changes of a gradient, but not always those of about 10%. In a few test crystals an s electron was worth about +3.6 mm/s of shift, and a p electron −0.4."]}, "run_times": {"this_property": ["r²SCAN single point with electric field gradients, 2 runs (8 atoms): 14 s (968 k-points) and 23 s (1,890 k-points) on 16 vCPUs (AMD EPYC).", "r²SCAN single point (8 atoms, 432 k-points): 11 s on 16 vCPUs (AMD EPYC).", "Together these used 13 vCPU-minutes."]}}